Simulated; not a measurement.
{"formula": "PdAs2", "space_group": "Pnnm", "property": "Bader charges", "method": {"name": "r²SCAN, with Bader's analysis of the density", "program": "our DFT code", "known_error": "In our tests on over 100 crystals, our DFT code's and VASP's mean charges of an element differed by 0.01 e in the median, and by about 0.3 e at most, in perchlorates, where our DFT code's match a calculation with all the electrons."}, "notes": ["A Bader charge is not an oxidation state: in a salt it's usually smaller, and in an alloy it also counts how the atoms share the space.", "Our own script averages the atoms' charges, and gives any maximum of the density on a bond between two like atoms of a non-metal or metalloid to those atoms.", "Electrons between the atoms, as in an electride, count as an atom's unless the density has a maximum there."], "caution": "The crystal's structure or ground state is in some doubt; see the notes after the results.", "values": {"mean_charges_e": {"Pd": -0.12, "As": 0.06}, "mean_basin_volumes_Å3": {"Pd": 17.2, "As": 19.6}}, "structure": {"cell": {"a": 4.853, "b": 6.059, "c": 3.843}, "sites": [["Pd", "2a", 0, 0, 0], ["As", "4g", 0.1992, 0.3788, 0]], "relaxed_in": "r²SCAN", "starting_structure": "a calculated one from the Alexandria database"}, "ground_state": {"method": "r²SCAN", "program": "our DFT code", "energy_above_hull_meV_per_atom": 22, "magnetic_order": "none"}, "notes_on_the_results": {"notes": ["The remaining notes are on the crystal's structure and ground state.", "The crystal lies 22 meV per atom above another structure of this formula, a measured one (COD 9012346) in space group Pa-3."]}, "run_times": {"this_property": ["Our DFT code, r²SCAN single point with Bader charges (6 atoms, 756 k-points): 34 s on 4 vCPUs (Intel Xeon)."]}}